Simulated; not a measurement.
{"step": "CH2CHCH2* + O* → CH2CHCH* + OH*", "face": "Ir(100)", "about": "Part of a network of reactions for the thermal atomic layer deposition of Ir on itself. The slab was cut from the crystal at rev-vdW-DF2's lattice (a = 3.859 Å), and is 7.7 Å thick, with its lowest 60% of atoms held. In rev-vdW-DF2 its surface energy is 22% above that of the lowest face that was tried, (111). In rev-vdW-DF2's tests of this slab with Cl, CO and an adatom, a finer k-mesh than the energies' moved an energy of adsorption by up to 0.009 eV (0.5%), a wider cell (where the site was the same) by 0.02 eV (0.9%), and more held layers by 0.06 eV (3.3%), where the percentages are of those energies' mean size. This face is as it was cut. A real clean Ir(100) takes on a denser, nearly hexagonal top layer, which many adsorbates undo, and which wasn't calculated.", "method": "Plane-wave PAW DFT in our DFT code. rev-vdW-DF2 made the structures and vibrations, from starts that learned potentials proposed, and r²SCAN+rVV10, optB88-vdW and RPBE are single points on those structures. optB88-vdW is close kin to rev-vdW-DF2, so their agreement shows little, and RPBE has no dispersion, so it binds large fragments too weakly. A star marks what is adsorbed. Each fragment is alone in its cell on a clean face, where a film that grows is crowded and rough. Energies are electronic, with no zero-point energy unless they say so. The slab is Ir80, with its lowest 48 atoms held, in a cell of 1.19 nm² by 25 Å, with a dipole correction. Its k-mesh is 2×2 shifted for structures and 3×3 shifted for energies, which are extrapolated from a Gaussian smearing of 0.2 eV. Each energy had a search for lower electronic states. rev-vdW-DF2's also tested for a magnet, and the other methods have spin only where it found one. Wavenumbers are with the slab held still, so by the reduced mass the stretch of a bond to one of its atoms is too low, by up to about half where that atom is much the lighter. Reactants and products are each at their lowest found, and apart, from runs that aren't among those timed here. Atoms count as bonded within 1.22 times the sum of their covalent radii plus 0.1 Å, and hollows of different stacking aren't told apart.", "search": "The learned potential PET-MAD began 18 scans and 40 guesses with the bonds half made, and refined the lowest, which it also tried at 24 other places. Another learned potential climbed from 32 copies of the lowest tops. DFT tried 2 of the lowest paths, and a lower one may exist. Moves between sites and conformers are taken to be faster than the step. One calculator jumped between all these structures, which is the likely cause of any warning on its trajectory's energy.", "known_errors": ["Against 15 barriers of small molecules on Ru, Rh, Ir and NiAl, derived from measurements (three are those of functionals that match molecular beams, one of them RPBE), the mean absolute error was 0.41 eV (46% of the mean size) in rev-vdW-DF2, 0.50 (55%) in r²SCAN+rVV10, 0.35 (39%) in optB88-vdW and 0.16 (18%) in RPBE. On average rev-vdW-DF2 put the 7 from the gas 0.56 eV (77%) too low, the 5 splittings on the surface 0.29 eV (31%) too low and the 3 recombinations 0.28 eV (22%) too high. In rev-vdW-DF2, 29 differences between them of over 0.2 eV (0.87 on average) were 58% off, and 86% had the right sign. So rev-vdW-DF2 missed our pass mark (0.2 eV and 25%, with differences under 50% off and 85% right in sign). RPBE met it. Trends between faces are barely tested. No measured case had a halogen, a precursor or a large ligand, or was on Mo or a silicide.", "A random 162 steps were searched again on PET-MAD alone, about three times as hard and from another seed. In rev-vdW-DF2 its top was over 0.1 eV lower (about 14% of a typical barrier) in 24, and that much higher in 11. Only 10 of the lower ones were converged saddles that lead to the products, and those were at most 0.5 eV lower.", "As a test of the program alone, VASP made r²SCAN+rVV10 single points on the same structures for 1099 steps of smaller fragments without spin. Its barriers differed from our DFT code's by a mean 0.004 eV (0.6% of their mean size), and by at most 0.03."], "outcome": "The top is a saddle that was converged on DFT's forces, with a negative curvature along its mode. DFT relaxations from its two sides gave the structures before and after it. Those could stop at 0.05 eV/Å, so either may be a shelf and no true minimum.", "top_above_the_reactants_eV": {"rev-vdW-DF2": 0.89, "r²SCAN+rVV10": 0.93, "optB88-vdW": 0.96, "RPBE": 0.98, "range": "0.09 eV, 10% of their mean size (0.07 eV without RPBE)"}, "reaction_energy_eV": {"rev-vdW-DF2": -0.39, "r²SCAN+rVV10": -0.58, "optB88-vdW": -0.27, "RPBE": -0.28, "range": "0.31 eV, 82% of their mean size (0.31 eV without RPBE)", "signs": "agree"}, "rates": {"about": "By transition-state theory, at kT/h over the highest in free energy of the top and the two sides, with no tunnelling, diffusion or count of equivalent paths. Where two fragments meet, a constant is per site, and is to be multiplied by both coverages. The adsorbate's atoms vibrate harmonically on a rigid slab, with imaginary modes and those under 50 cm⁻¹ raised to that, which understates the entropy of what is loosely bound.", "°C": [200, 300, 400], "forward": {"rev-vdW-DF2_zero_point_change_to_the_top_eV": -0.17, "rev-vdW-DF2_prefactor_over_the_top_at_300_°C_per_s": "3.1e+12", "log10_rate_constant_per_s": {"rev-vdW-DF2": [4.8, 6.1, 7.1], "r²SCAN+rVV10": [4.3, 5.7, 6.8], "optB88-vdW": [4.0, 5.5, 6.6], "RPBE": [3.7, 5.3, 6.4], "range": [1.1, 0.8, 0.7], "range_without_RPBE": [0.8, 0.6, 0.5]}}, "backward": {"rev-vdW-DF2_zero_point_change_to_the_top_eV": -0.13, "rev-vdW-DF2_prefactor_over_the_top_at_300_°C_per_s": "4.8e+12", "log10_rate_constant_per_s": {"rev-vdW-DF2": [0.5, 2.6, 4.2], "r²SCAN+rVV10": [-2.0, 0.6, 2.4], "optB88-vdW": [0.9, 3.0, 4.5], "RPBE": [0.6, 2.8, 4.3], "range": [2.9, 2.4, 2.1], "range_without_RPBE": [2.9, 2.4, 2.1]}}}, "in_rev-vdW-DF2": {"apart": {"CH2CHCH2*": "C to 1 Ir (×3)", "O*": "O to 2 Ir", "CH2CHCH*": "C to 2 Ir (×2); C to 1 Ir; H to 1 Ir", "OH*": "O to 2 Ir"}, "along_the_path": {"before": {"eV_against_the_top_on_the_structures_mesh": -0.95, "parting_C1–H3_Å": 1.1, "forming_H3–O9_Å": 2.46, "bonded": "C to 1 Ir (×3); O to 2 Ir"}, "top": {"eV_against_the_top_on_the_structures_mesh": 0.0, "parting_C1–H3_Å": 1.4, "forming_H3–O9_Å": 1.22, "bonded": "C to 1 Ir (×3); O to 2 Ir"}, "after": {"eV_against_the_top_on_the_structures_mesh": -0.95, "parting_C1–H3_Å": 2.4, "forming_H3–O9_Å": 0.98, "bonded": "C to 2 Ir; C to 1 Ir (×2); O to 2 Ir"}}, "at_the_top": {"bonds_to_the_slab_Å": {"C1–Ir(s)": [2.02], "C4–Ir(s)": [2.14], "C6–Ir(s)": [2.15], "O9–Ir(s)": [2.03, 2.03]}, "own_bonds_Å": {"C1–H2": 1.11, "C1–H3": 1.4, "C1–C4": 1.48, "C4–H5": 1.1, "C4–C6": 1.5, "C6–H7": 1.1, "C6–H8": 1.1, "H3–O9": 1.22}, "bader_charge_e": -0.76, "bader_charges_e": {"C1": -0.3, "H2": 0.06, "H3": 0.38, "C4": -0.09, "H5": 0.05, "C6": -0.12, "H7": 0.04, "H8": 0.04, "O9": -0.83}, "work_function_eV": {"clean": 5.81, "with_it": 5.31}, "d_band_centre_of_the_bonded_atoms_when_clean_eV": -2.02, "largest_move_of_a_slab_atom_Å": 0.11, "wavenumbers_cm-1": "1481i 143 184 234 354 372 437 440 505 550 577 672 731 836 891 1001 1024 1053 1089 1143 1238 1256 1368 2915 2931 2940 3012", "structure_Å": "C1 0.00 0.00 1.92; H2 0.70 -0.12 2.77; H3 -0.26 1.37 1.85; C4 -1.36 -0.58 2.00; H5 -2.07 -0.02 2.64; C6 -1.53 -2.07 2.07; H7 -2.44 -2.36 2.61; H8 -0.65 -2.60 2.44; O9 -0.48 2.53 1.53; Ir(s) 0.85 -0.06 0.09; Ir(s) -1.90 -0.07 -0.01; Ir(s) -1.85 -2.74 0.05; Ir(s) -1.91 2.70 0.10; Ir(s) 0.93 2.73 0.08"}}, "run_times": ["a search for a fragment's poses with the learned potential PET-MAD (88 atoms): 517 s on 16 vCPUs (AMD EPYC).", "a search for a step's saddles with the learned potential PET-MAD (89 atoms): 1,776 s on 16 vCPUs (AMD EPYC).", "rev-vdW-DF2 search for a saddle and its ends in our DFT code, with the learned potential PET-MAD choosing the steps (89 atoms): 1,576 s on 16 vCPUs (AMD EPYC).", "rev-vdW-DF2 relaxation of a slab in our DFT code (80 atoms): 58 s on 16 vCPUs (Intel Xeon).", "rev-vdW-DF2 single point on a slab in our DFT code, with a search for lower electronic states, 3 runs (80 to 89 atoms): 29 to 641 s each on 16 vCPUs (AMD EPYC, Intel Xeon).", "r²SCAN+rVV10 single point on a slab in our DFT code, with a search for lower electronic states, 2 runs (80 to 89 atoms): 193 to 232 s each on 16 vCPUs (AMD EPYC).", "optB88-vdW single point on a slab in our DFT code, with a search for lower electronic states, 2 runs (80 to 89 atoms): 49 to 182 s each on 16 vCPUs (AMD EPYC, Intel Xeon).", "RPBE single point on a slab in our DFT code, with a search for lower electronic states, 2 runs (80 to 89 atoms): 56 to 57 s each on 16 vCPUs (AMD EPYC).", "searches for saddles and their ends with a learned potential, and not DFT (89 atoms): 18 s on one shared H100.", "rev-vdW-DF2 force constants of an adsorbate by finite differences in our DFT code, 2 runs (89 atoms): 450 to 926 s each on 16 vCPUs (AMD EPYC, Intel Xeon)."]}